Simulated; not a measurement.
{"formula": "MgPdPt2O6", "space_group": "Cmmm", "property": "point defect", "of": {"defect": "F on O's site", "site": ["O", "4j", 0, 0.1482, 0.5]}, "method": {"name": "HSE06 supercell at one k-point, with the atoms held where r²SCAN left them after a search in PBEsol, and corrected for its size", "program": "VASP 6.6.1, with our DFT code for the band gap and the permittivities, and pydefect 0.10.1 for the correction"}, "notes": ["VASP then ran HSE06 on four of the defect's structures and on the perfect cell, with the atoms held. Those are the states that were stable in r²SCAN or might become so, and the hybrid hasn't tested any other charge. The valence-band top is the perfect cell's highest level, moved by r²SCAN's step from its k-point to the true top, and the gap of 2.2 eV is HSE06's by our DFT code. These values leave out spin–orbit coupling, which hardly changes the ground state's gap.", "This method has missed carriers that trap themselves on low-spin Co in its oxides, so it may miss one on Pd and Pt here, and a level near a band edge may in truth be deeper.", "Each charge's spin was chosen at a k-point that splits degenerate levels, and in PBEsol unless another came close there, so a higher one may be the true one. Only the nearest neighbours are listed, so longer bonds may be left out."], "caution": "The crystal's structure or ground state is in some doubt; see the notes after the results.", "values": {"host_band_gap_eV": 2.17, "stable_charges": [1, 0, -1], "transition_levels": [{"charges": "+1/0", "above_valence_band_eV": 1.21, "below_conduction_band_eV": 0.95}, {"charges": "0/-1", "above_valence_band_eV": 1.51, "below_conduction_band_eV": 0.65}]}, "structure": {"cell": {"a": 7.079, "b": 9.92, "c": 3.17}, "sites": [["Mg", "2a", 0, 0, 0], ["Pd", "2b", 0.5, 0, 0], ["Pt", "4f", 0.25, 0.25, 0.5], ["O", "4j", 0, 0.1482, 0.5], ["O", "8p", 0.2125, 0.3723, 0]], "relaxed_in": "r²SCAN", "starting_structure": "a calculated one from the Open Quantum Materials Database"}, "ground_state": {"method": "r²SCAN", "program": "our DFT code", "energy_above_hull_meV_per_atom": 0, "magnetic_order": "none"}, "notes_on_the_results": {"notes": ["Charges from +1 to −3 were calculated, in a supercell of 80 atoms whose images lie 9.5 Å apart. There, at one mean-value k-point, away from Γ, VASP relaxed 21 defect structures with PBEsol, and then, with r²SCAN, the best at each charge that the defect held. A relaxation stops, often at its first step in the second functional, once it is predicted to gain under 4 meV more in the first or 8 meV in the second, and that gain is counted. One that runs out of steps may have up to 50 meV left. The size correction (after Kumagai and Oba) uses a static permittivity of 11.5 to 13.6 by axis. Of two sites it is on the one that is lowest at a charge of +1, by 0.75 eV in PBEsol. Its other charges were started only there, and on another site its levels may differ.", "As the Fermi level rises through the gap, the defect's charge goes from +1 to 0, then −1. (+1/0) lies 1.21 eV above the valence-band top and 0.95 eV below the conduction-band bottom. (0/−1) lies 1.51 eV above the valence-band top and 0.65 eV below the conduction-band bottom.", "Counting from the valence-band top, the study from r²SCAN's energies, in the same gap, has (+1/0) at 1.37 eV; (0/−1) at 1.49 eV. That study's energy at a charge of 0 isn't plain r²SCAN's, whose self-interaction tends to spread a carrier. The trapped electron's energy is taken from its orbital, as calculated in the same structure without that carrier. Not all of that study's levels are settled.", "At a charge of +1, it has 2 Pt at 2.15 Å, 2 Mg at 2.27 Å and 4 O at 2.59 Å, where O had 2 Pt at 2.04 Å, 2 Mg at 2.16 Å and 4 O at 2.59 Å. At a charge of 0, with one unpaired electron and 63% of the atoms' spin on one Pt, it has 2 Mg at 2.10 Å, 2 Pt at 2.13 to 2.41 Å and 2 O at 2.50 Å, where O had 2 Pt at 2.04 Å, 2 Mg at 2.16 Å and 2 O at 2.59 Å, and lies 0.3 Å off the site. At a charge of −1, with two unpaired electrons and 65% of the atoms' spin on two Pt, it has 2 Mg at 1.93 Å, where O had 2 Pt at 2.04 Å and 2 Mg at 2.16 Å (of which 2 Pt are now 2.43 Å away), and lies 0.6 Å off the site.", "With self-interaction taken out, the study in r²SCAN traps an electron 0.79 eV from the conduction-band bottom, at a charge of 0. Methods can differ by half an eV or more on such a carrier, even on one structure.", "The remaining notes are on the crystal's structure and ground state.", "In our tests on compounds of Rh, Ir, Pd, Pt or Au with oxygen or a halogen, so narrow a gap in r²SCAN was typically 45 to 65% narrower than HSE06's, which may itself be too wide."], "on_the_method": {"known_error": "Twenty donors' levels were 0.13 eV from measured ones on average, but the eight deeper than 0.1 eV were 0.3 off and the worst 1.2."}}, "run_times": {"this_property": ["Our DFT code, r²SCAN single point (10 atoms, 105 k-points): 7 s on 4 vCPUs (AMD EPYC).", "Our DFT code, HSE06 single point with band energies (10 atoms, 150 k-points, bands at 5 k-points): 94 s on 16 vCPUs (AMD EPYC).", "Our DFT code, r²SCAN single point with band energies (10 atoms, 150 k-points, bands at 4 k-points): 8 s on 4 vCPUs (AMD EPYC).", "Our DFT code, r²SCAN DFPT Γ-point phonons, permittivity and Born charges with their ground state (10 atoms, 240 k-points, further k-points of its own for the field's response): 43 s on 16 vCPUs (AMD EPYC).", "pydefect, finite-size charge corrections, 26 runs: 2 to 3 s each on 4 vCPUs, summing to 55 s.", "Its runs, timed or not, include those on the perfect crystal, and the semilocal search for the defect's structures."]}}